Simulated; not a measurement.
{"material": "amorphous In₄₀Sn₃₄Si₂₆ oxide", "nominal_atomic_percent": {"In": 14.29, "O": 64.29, "Si": 9.29, "Sn": 12.14}, "how_its_cells_were_made": "The learned potential PET-MAD-S 1.6 cooled 6 melts of about 98 atoms (starting temperature 3600 to 4200 K) at 79 to 93 K/ps, with its pressure corrected to DFT's, to 45% of their starting temperature, and then to 300 K in a few ps. VASP, in r²SCAN+rVV10 without spin, then relaxed each glass's atoms and volume at 0 K. Springs kept the hot anions from pairing. So fast a quench leaves more disorder than a real glass has, and the composition may really crystallise or unmix.", "cell": "Number 2 of 6. One cell's values scatter about the glass's.", "atoms_in_the_cell": {"In": 14, "O": 63, "Si": 9, "Sn": 12}, "structure": {"method": "A learned potential's quench, last relaxed in r²SCAN+rVV10 by our DFT code.", "cubic_cell_side_angstrom": 10.778, "positions_angstrom": {"In": [[6.81, 0.78, 3.56], [0.38, 7.14, 3.42], [4.16, 1.06, 0.17], [2.8, 5.18, 2.35], [6.06, 3.36, 1.53], [1.03, 0.31, 10.24], [1.87, 0.41, 6.14], [9.39, 8.42, 0.59], [9.14, 0.74, 1.45], [0.24, 3.06, 3.58], [7.33, 7.21, 5.24], [4.51, 8.34, 7.2], [3.29, 8.58, 1.1], [9.23, 5.16, 1.82]], "O": [[7.0, 5.06, 9.42], [8.79, 3.78, 3.47], [2.96, 9.22, 3.08], [7.83, 7.36, 10.32], [6.19, 8.67, 8.19], [9.08, 8.33, 7.91], [7.1, 5.15, 1.47], [3.43, 5.45, 4.61], [8.61, 3.93, 6.11], [0.83, 1.58, 7.61], [5.51, 7.77, 1.26], [8.7, 0.64, 6.55], [10.69, 9.87, 9.13], [8.0, 0.14, 9.35], [5.36, 7.97, 5.16], [5.8, 9.78, 2.84], [4.88, 4.3, 6.19], [6.38, 3.11, 7.67], [3.57, 6.57, 7.02], [4.31, 2.85, 4.53], [4.17, 5.2, 0.54], [6.6, 5.05, 4.56], [7.09, 6.28, 7.12], [6.07, 0.65, 7.62], [2.63, 0.88, 3.97], [3.38, 1.81, 6.89], [1.21, 6.4, 5.41], [9.32, 6.61, 4.92], [0.8, 3.58, 9.4], [10.61, 7.12, 10.32], [4.83, 6.49, 9.29], [3.92, 4.15, 8.87], [8.69, 0.03, 3.45], [0.22, 3.58, 5.58], [2.43, 10.75, 1.03], [7.39, 1.81, 1.86], [0.96, 7.68, 8.06], [5.0, 9.97, 0.32], [0.2, 9.61, 6.49], [2.29, 8.5, 10.11], [10.22, 1.65, 10.63], [4.84, 4.55, 2.86], [6.87, 2.48, 4.87], [0.18, 1.42, 2.41], [2.08, 7.03, 2.01], [3.26, 9.61, 6.07], [5.34, 0.4, 4.97], [5.78, 2.36, 10.42], [4.53, 1.79, 2.15], [0.41, 5.02, 2.81], [2.33, 3.18, 2.78], [7.94, 9.19, 5.66], [9.37, 4.14, 0.06], [9.08, 2.75, 8.59], [2.04, 4.51, 6.93], [9.98, 5.49, 8.0], [2.12, 5.93, 9.75], [10.65, 9.98, 1.14], [9.4, 7.17, 2.24], [7.69, 9.65, 1.05], [2.69, 1.51, 9.62], [0.07, 1.09, 5.1], [0.29, 9.24, 3.86]], "Si": [[3.63, 5.46, 9.81], [10.13, 3.11, 9.89], [7.76, 3.84, 4.72], [10.65, 8.88, 7.9], [2.61, 5.73, 6.05], [4.86, 4.52, 4.52], [1.27, 7.32, 9.63], [3.45, 2.15, 3.32], [6.14, 9.33, 1.29]], "Sn": [[5.69, 5.0, 7.85], [2.28, 2.95, 8.2], [7.55, 9.95, 7.61], [7.13, 1.86, 9.01], [5.28, 1.99, 6.28], [9.91, 2.22, 6.72], [8.44, 6.47, 8.66], [1.28, 10.55, 2.68], [6.22, 6.28, 0.13], [10.33, 5.38, 6.1], [9.63, 10.19, 5.06], [4.4, 9.53, 4.36]]}}, "density": {"method": "The volume that VASP's r²SCAN+rVV10 gave after the learned potential's quench.", "known_error": "It was 4% from the measured density (root mean square) in 45 oxide glasses and dense films.", "g_per_cm3": 5.69}, "thermal_conductivity": {"method": "Calculated by the harmonic theory of Allen and Feldman, in r²SCAN+rVV10 without spin, by our plane-wave PAW DFT code. That relaxed the cell's atoms again at its volume, to 0.003 eV/Å, and found its force constants by perturbation theory, at 500 eV and Γ. They were interpolated to 4×4×4 wavevectors, with the long-ranged forces of the Born charges. A mode's diffusivity sums its couplings to the others by the heat flux, and we gave that sum's delta function a Gaussian's standard deviation of 1.2 meV, which is four spacings of the lower half of the modes. The modes have Bose–Einstein statistics, and the structure is frozen at every temperature. Anharmonicity, the long free paths of sound waves, any electrons' heat and a film's interfaces are left out.", "known_error": "It usually reads low, and it failed its check on films. For about 55 bulk oxide glasses at room temperature, it gave a median 0.8 of the measured value, and 0.65 to 1.1 for eight in ten. About a quarter of those were measured as diffusivities, which we multiplied by our own heat capacities. For 19 oxide and nitride films the median was 0.8 too, but that range was 0.5 to 1.6, and it predicted the changes between one laboratory's films no better than assuming none. In–Zn and In–Ga–Zn oxides read 0.45 to 0.75, and no oxide of Hf or Zr could be checked. Other temperatures are nearly unchecked, and the cold values can be much lower still, as Si₃N₄'s was at 100 K.", "cautions": ["Some of these results are doubtful; see the notes after them."], "at_300_k_w_per_m_k": 0.71, "along_x_y_and_z_at_300_k_w_per_m_k": [0.793, 0.658, 0.679], "by_temperature_w_per_m_k": {"100 K": 0.409, "150 K": 0.53, "200 K": 0.613, "250 K": 0.67, "300 K": 0.71, "400 K": 0.762, "500 K": 0.791, "600 K": 0.808}, "notes_on_the_results": {"cautions": ["In this cell, some interpolated modes away from Γ are imaginary, and are left out."]}}, "dielectric_response": {"method": "Perturbation theory in r²SCAN+rVV10 by our DFT code, on a shifted 2×2×2 mesh, with the ions' part from the harmonic modes at Γ. One soft mode can dominate that part in a cell.", "known_error": "These weren't themselves checked against measurements. In 356 oxide cells both constants were a median 2% above those of a method in VASP, whose static constant erred by about 25% against measured oxides. That one was 1.6 to 1.8 times too high for five of nine films with much La or Zr, and only 0.4 to 0.6 of the four highest measured constants, those of Nb₂O₅, SrTa₂O₆, LaLuO₃ and a bismuth borate.", "electronic_dielectric_constant": 3.78, "static_dielectric_constant": 12.9, "mean_born_charges_e": {"In": 3.29, "O": -1.97, "Si": 3.36, "Sn": 4.0}}, "run_times": ["r²SCAN+rVV10 relaxation, perturbation theory with a field and Allen–Feldman sums in our DFT code (98 atoms): 498 s on 16 vCPUs (AMD EPYC)."]}